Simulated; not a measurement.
{"formula": "Cs2KVF6", "space_group": "R-3m", "property": "electronic permittivity and Born charges", "method": {"name": "HSE06 perturbation theory, with the ions held, on the structure from r²SCAN+U (U = 1 eV on V), in its magnetic order", "program": "dft", "known_error": "In our tests of HSE06 on 15 magnetic insulators, beside four in which it gave no value or didn't finish, the electronic permittivity was typically 6% from the measured one, and no crystal's mean error was much over 10%, except in two compounds of Eu, whose values were 20 and 51% too high."}, "notes": ["The indices and the reflectance, at normal incidence, hold well below the gap and above the vibrations, and the polarisability is by Clausius and Mossotti's relation. A single permittivity is a mean over directions, and the single index and the reflectance follow from the mean electronic permittivity. The principal indices are listed lowest first, and the birefringence is their spread.", "Tensors have x along a and y in the plane of a and b, and a Born tensor is that of the atom at its site's listed position, with a row for each direction of the field.", "The structure's stability wasn't tested in HSE06.", "The remaining notes are on the crystal's structure and ground state.", "In our tests on five chlorides and bromides, the gap in r²SCAN with a U was up to 1.5 eV too narrow. We have tested no fluoride, whose gap may be several eV too narrow.", "r²SCAN+U can choose the wrong magnetic order, or give one to a crystal that really has none.", "With a U, an order of the d orbitals can distort a crystal far more than it really does."], "caution": "The crystal's structure or ground state is in some doubt; see the notes after the results.", "structure": {"cell": {"a": 6.385, "c": 15.72}, "sites": [["Cs", "6c", 0, 0, 0.2492], ["K", "3a", 0, 0, 0], ["V", "3b", 0, 0, 0.5], ["F", "18h", 0.144, 0.856, 0.5719]], "relaxed_in": "r²SCAN+U (U = 1 eV on V)", "starting_structure": "a measured one from the Crystallography Open Database"}, "values": {"electronic_permittivity": 2.23, "refractive_index": 1.49, "principal_refractive_indices": [1.491, 1.494, 1.494], "birefringence": 0.003, "reflectance_below_the_gap": 0.039, "electronic_polarisability_Å3_per_formula_unit": 12.8, "electronic_permittivity_tensor": [[2.23, 0, 0], [0, 2.23, 0], [0, 0, 2.22]], "born_charges_e": [{"site": "Cs", "mean": 1.33, "tensor": [[1.34, 0, 0], [0, 1.34, 0], [0, 0, 1.32]]}, {"site": "K", "mean": 1.29, "tensor": [[1.29, 0, 0], [0, 1.29, 0], [0, 0, 1.3]]}, {"site": "V", "mean": 3.12, "tensor": [[3.1, 0, 0], [0, 3.1, 0], [0, 0, 3.16]]}, {"site": "F", "mean": -1.18, "tensor": [[-1.31, 0.24, -0.3], [0.24, -1.04, 0.17], [-0.31, 0.18, -1.18]]}]}, "ground_state": {"method": "r²SCAN+U", "program": "dft", "energy_above_hull_meV_per_atom": 0, "magnetic_order": "ferromagnetic", "kind_of_order_is_decided_in_this_method": false}, "notes_on_the_results": {"notes": ["The remaining notes are on the crystal's structure and ground state.", "The crystal's structure is within 0.1 Å of space group Fm-3m.", "The crystal's relaxation began in space group Fm-3m with 10 atoms in the primitive cell, and didn't keep that symmetry.", "The magnetic order is undecided, since the lowest states are too close to rank with confidence."]}, "run_times": {"this_property": ["HSE06 single point (10 atoms, 3×3×3 k-mesh, spin-polarised): 43 s on 16 vCPUs (AMD EPYC).", "HSE06 DFPT permittivity and Born charges with their ground state (10 atoms, 3×3×3 k-mesh, further k-points of its own for the field's response, spin-polarised): 2.5 min on 16 vCPUs (AMD EPYC).", "Together these used 51 vCPU-minutes."]}}